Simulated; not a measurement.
{"what": "the Si 2p and C 1s XPS lines at a defect", "defect": "a vacancy of C", "place": "3.8 Å into the 4H-SiC from interface 1, the Si face, (0001), of 4H-SiC under SiO₂", "stack": "SiO₂ on the polar faces of 4H-SiC", "series": ["XPS lines: the C vacancy in a stack of SiO₂ on the polar faces of 4H-SiC, by its depth at interface 1, the Si face, (0001), of 4H-SiC under SiO₂"], "model": "The clean cell has 282 atoms and is 11.1 × 11.1 Å in the plane. It repeats 15 Å of 4H-SiC and 11 Å of amorphous SiO₂, with no vacuum. In the plane the 4H-SiC has r²SCAN's lattice constant (a = 3.078 Å). The film is one small, fully bonded network of about 2.2 g/cm³, which stands in for the glass. Interface 1 has 11 Si–O bonds to the film, with one C adatom on three Si. Interface 2 has eight C–Si and three C–O bonds to the film. The cell is one of 48 networks that were annealed by switching bonds under a model of springs, with eight H atoms on chosen sorts of site. The learned potential PET-MAD relaxed the lowest, and r²SCAN chose among eight for a low energy, a clean gap, a small field in the channel and a usual density. The cell was aged until 47 anneals and pushes with PET-MAD proposed nothing that r²SCAN put 0.01 eV lower. r²SCAN then relaxed its atoms and its period. A real interface has many local structures, and this is only one.", "method": "XPS binding energies by ΔSCF in VASP 6.6.1, with plane waves to 420 eV and PAW potentials, in the screened hybrid HSE06, the meta-GGA r²SCAN and the GGA PBEsol, each self-consistent. A binding energy is the total energy with one core electron taken from one atom, less the ground state's, with the atoms held. The valence electrons relax about the hole. The hole is spherical and has no spin, and the other core electrons are frozen, so there are no multiplets, spin–orbit splittings, satellites or widths. The structures were relaxed beforehand in our DFT code's HSE06. The runs have the one k-point (¼, ¼, ¼). The electron leaves the cell, and the hole's periodic images are removed by this study's own solution of Komsa and Pasquarello's model, with the layers' calculated optical permittivities. That leaves a lone hole at its nearest interface, with the thick layer on each side going on for ever, and with any layer of under 8.5 Å between them as it is. No layer has free carriers. The defect has the lowest form that a search found near its site, from starts that were built by rule or proposed by learned potentials. It's named as it was built, and its bonds show what it became. Only a few of the added and near atoms have a hole. Most near ones were picked for a bond to an added atom or for the largest change of their potential in our DFT code, so they aren't typical. Each charge has the spin that a search for lower electronic states found in our DFT code, and keeps it with the hole. Of the charges that stayed at the defect, those given are up to three that HSE06 has lowest as the Fermi level crosses the gap of 4H-SiC, with the one at its top, and the neutral one of a bare O vacancy. None under −4 was tried, and those over +4 only for some impurities and added protons. The defect's own images are removed by that model too, with static permittivities, and its cell is lined up with the clean stack at the far atoms. The PAW files are C, H, O and Si_GW. VASP's warning from BRMIX comes once, as a charged cell's run starts from neutral atoms' densities, and is harmless there. Where mixing didn't settle, a run went on by direct minimisation, and any error from FEXCP is that first try's.", "known_errors": "Against measurements, this study's HSE06 values (r²SCAN's at metals) were off on average by 0.32 eV (28.4%) in 55 shifts of atoms at interfaces or defects (with the right sign in 50 of the 51 of 0.3 eV or more), 0.33 eV (12.1%) in 16 shifts between layers (with the right sign in 16 of the 16 of 0.3 eV or more) and 0.42 eV (42% of a typical shift of 1 eV) in 38 lines counted from another element's or from a metal's Fermi level. Our marks are 25% with nine right signs in ten for each of the first two groups, and 0.5 eV for the third. By those, the first misses. Without GeO₂'s values, whose miss led us to change Ge's PAW file, the first group was 0.29 eV (26.6%) off, and the first misses. 49 more measured values have no calculated one. A measured peak's assignment to a bonding is itself often inferred, and some were measured on another shell, as Ga's and Ge's 3d. Of the shifts in the first two groups, Si's 36 were 0.20 eV (10.8%) off. As a test of the frozen core, HSE06's shifts between gas molecules were set against all-electron ΔSCF in PySCF: Si 2p was, on average over 5 shifts, 0.26 eV (12%) too large; C 1s was, on average over 6 shifts, 0.09 eV (2%) off, mostly too large. In r²SCAN, a cell of twice the area moved six shifts in three clean stacks by up to 0.04 eV (4% of a shift of 1 eV), and a 4 × 4 mesh of k-points by up to 0.01. A shift between two layers includes this model's interface dipole. Its error can only be judged from the band offsets, which have the functional's own error too. In our DFT code's HSE06 its barrier for holes from 4H-SiC into amorphous SiO₂, at its (0001) face, is 0.64 eV (23%) under the median of 4 laboratories' measurements, which span 1.1 eV. Over this study's defects the size checks average 0.02, 0.03 and 0.07 eV at charges 0, ±1 and ±2 (about 9, 3 and 6% of the initial-state changes), though far-reaching forms have none. At ±3 and ±4, where few have one, the correction for the defect's images averages 0.4 eV (25%). No higher charge has one, so those are the least sure. ", "notes": ["No value is given where the hole pulls an empty level under the filled ones, and draws electrons into it, which sudden photoemission need not do. That is so in PBEsol for Si142 in charge +2."], "conventions": "A shift is positive where the binding energy is higher, and counts from a layer's mean line in the clean stack: Si 2p and C 1s from that of the 4H-SiC. A mean line is that of the layer's regular inner atoms, with their mean initial state and the mean screening of up to three of them. A shift's initial-state part is that of the core's Kohn–Sham level in the ground state, and its final-state part is the rest, which comes from how the hole is screened. Each binding energy is calculated as a difference from the same line in a gas, and put on an absolute scale by the measured Si 2p at 107.3 eV in SiH₄ (as given in Ozaki, arXiv:1607.05544, 2016) and C 1s at 290.91 eV in CH₄ (as given in Huang, J. Chem. Theory Comput., 20, 7990, 2024). A shift uses no measured value. The valence edge of 4H-SiC is its bulk's, at the layer's middle in the clean stack, in each functional's own bands, and a crystal's includes spin–orbit coupling. Its distance from this cell's last filled level is our DFT code's, with r²SCAN's for PBEsol. A measurement from the Fermi level is higher by that level's height over the edge. An IAO charge is an atom's charge in our DFT code's intrinsic atomic orbitals, in HSE06, without the hole. Atoms keep their numbers in the clean stack. A depth counts from the plane that divides two layers, which an interface's own atoms can lie on either side of. Interface 1 is the Si face, (0001), of 4H-SiC under SiO₂. Interface 2 is the C face, (000-1), of 4H-SiC under SiO₂. Added atoms follow the last. A change is an atom's binding energy with the defect, less its own in the clean stack. Places in Å count from the defect's centre, with z across the layers. A size check is what a cell of twice the area, relaxed again, would add to a line's initial-state part, going by the potential at that atom in our DFT code's HSE06. The values don't include it.", "mean_lines_of_the_clean_stack": [{"line": "Si 2p", "layer": "4H-SiC", "inner_atoms": 60, "of_which_a_hole_counts_in_the_mean": 1, "shift_eV": "the zero", "Si 2p binding energy from the valence edge of 4H-SiC, eV": {"HSE06": 99.22, "r²SCAN": 99.57, "PBEsol": 99.78}, "standard_deviation_of_their_initial_state_shifts_in_PBEsol_eV": 0.14, "slope_of_the_layer's_initial_state_shifts_along_z_in_PBEsol_eV_per_nm": -0.16, "part of the line that is screening by the other layers, in the continuum model, eV": 0.04}, {"line": "C 1s", "layer": "4H-SiC", "inner_atoms": 60, "of_which_a_hole_counts_in_the_mean": 1, "shift_eV": "the zero", "C 1s binding energy from the valence edge of 4H-SiC, eV": {"HSE06": 281.51, "r²SCAN": 281.81, "PBEsol": 282.26}, "standard_deviation_of_their_initial_state_shifts_in_PBEsol_eV": 0.1, "slope_of_the_layer's_initial_state_shifts_along_z_in_PBEsol_eV_per_nm": -0.16, "part of the line that is screening by the other layers, in the continuum model, eV": 0.04}, {"line": "Si 2p", "layer": "amorphous SiO₂", "inner_atoms": 13, "of_which_a_hole_counts_in_the_mean": 3, "shift_eV": {"HSE06": 2.51, "r²SCAN": 2.57, "PBEsol": 2.38}, "Si 2p binding energy from the valence edge of 4H-SiC, eV": {"HSE06": 101.73, "r²SCAN": 102.15, "PBEsol": 102.16}, "standard_deviation_of_their_initial_state_shifts_in_PBEsol_eV": 0.21, "slope_of_the_layer's_initial_state_shifts_along_z_in_PBEsol_eV_per_nm": 0.25, "part of the line that is screening by the other layers, in the continuum model, eV": -0.19}], "the_same_atoms_in_the_clean_stack": [{"atom": "Si142", "place": "3.2 Å into the 4H-SiC from interface 1", "bonds_angstrom": {"C126": 1.884, "C129": 1.887, "C125": 1.893, "C157": 1.93}, "iao_charge": 1.06, "Si 2p shift, eV": {"HSE06": 0.08, "r²SCAN": 0.08, "PBEsol": 0.08}, "parts_of_PBEsol's_shift_eV": {"initial_state": 0.06, "final_state": 0.02}}, {"atom": "C157", "place": "1.3 Å into the 4H-SiC from interface 1", "bonds_angstrom": {"Si170": 1.866, "Si169": 1.897, "Si142": 1.93, "Si175": 1.936}, "iao_charge": -1.06, "C 1s shift, eV": {"HSE06": 0.21, "r²SCAN": 0.21, "PBEsol": 0.19}, "parts_of_PBEsol's_shift_eV": {"initial_state": 0.14, "final_state": 0.05}}], "with_the_defect": [{"charge": "+2", "net_spin_moment_mu_B": 0, "Fermi levels at which our DFT code's HSE06 has it lowest of the charges that stayed at the defect, in eV over the valence edge of 4H-SiC where that layer comes nearest, in a gap of 3.13 eV": [0.0, 1.38], "place": "3.8 Å into the 4H-SiC from interface 1", "atoms_with_a_hole": [{"atom": "Si142", "which": "2.0 Å from the defect's centre", "place": "3.2 Å into the 4H-SiC from interface 1", "bonds_angstrom": {"C126": 1.853, "C129": 1.853, "C157": 1.88}, "bond_angles_degrees": [111, 113, 118], "iao_charge": 0.91, "Si 2p shift, eV": {"HSE06": 1.17, "r²SCAN": 1.02}, "change_eV": {"HSE06": 1.08, "r²SCAN": 0.94}, "size_check_eV": 0.02}, {"atom": "C157", "which": "3.1 Å from the defect's centre", "place": "1.3 Å into the 4H-SiC from interface 1", "bonds_angstrom": {"Si170": 1.873, "Si142": 1.88, "Si169": 1.904, "Si175": 1.969}, "iao_charge": -1.04, "C 1s shift, eV": {"HSE06": 1.17, "r²SCAN": 1.13, "PBEsol": 1.05}, "parts_of_PBEsol's_shift_eV": {"initial_state": 1.16, "final_state": -0.11}, "change_eV": {"HSE06": 0.96, "r²SCAN": 0.92, "PBEsol": 0.85}, "parts_of_PBEsol's_change_eV": {"initial_state": 1.02, "final_state": -0.17}, "size_check_eV": 0.03}], "near_atoms_angstrom": {"Si139": [-1.35, 1.32, 0.7], "Si147": [-0.46, -1.84, 0.67], "Si142": [1.83, 0.55, 0.64], "Si110": [0.01, 0.0, -2.17], "C129": [2.09, 2.19, -0.19], "C122": [-2.95, 0.75, -0.04], "C132": [0.86, -2.93, -0.05], "C131": [-2.12, -2.2, -0.07], "C127": [-0.83, 2.94, -0.05], "C126": [2.98, -0.73, -0.05], "C157": [1.73, 0.52, 2.52], "C162": [-0.44, -1.75, 2.54], "C94": [-1.27, 1.24, -2.58], "C102": [-0.42, -1.73, -2.58], "C97": [1.72, 0.48, -2.61], "C154": [-1.3, 1.27, 2.61], "Si169": [1.29, -1.23, 3.12]}, "PBEsol's initial-state changes of the near atoms' lines, with no hole, eV": {"Si139 2p": 1.34, "Si147 2p": 1.38, "Si142 2p": 1.41, "Si110 2p": 1.32, "C129 1s": 1.04, "C122 1s": 1.02, "C132 1s": 1.03, "C131 1s": 1.02, "C127 1s": 1.03, "C126 1s": 1.04, "C157 1s": 1.02, "C162 1s": 0.98, "C94 1s": 1.04, "C102 1s": 1.05, "C97 1s": 1.04, "C154 1s": 0.97, "Si169 2p": 0.75}}, {"charge": "0", "net_spin_moment_mu_B": 0, "Fermi levels at which our DFT code's HSE06 has it lowest of the charges that stayed at the defect, in eV over the valence edge of 4H-SiC where that layer comes nearest, in a gap of 3.13 eV": [1.59, 2.58], "place": "3.8 Å into the 4H-SiC from interface 1", "atoms_with_a_hole": [{"atom": "Si142", "which": "1.8 Å from the defect's centre", "place": "3.5 Å into the 4H-SiC from interface 1", "bonds_angstrom": {"C126": 1.873, "C129": 1.874, "C157": 2.012}, "bond_angles_degrees": [104, 109, 111], "iao_charge": 0.79, "Si 2p shift, eV": {"HSE06": -0.09, "r²SCAN": -0.14, "PBEsol": -0.08}, "parts_of_PBEsol's_shift_eV": {"initial_state": 0.43, "final_state": -0.51}, "change_eV": {"HSE06": -0.17, "r²SCAN": -0.22, "PBEsol": -0.16}, "parts_of_PBEsol's_change_eV": {"initial_state": 0.36, "final_state": -0.52}, "size_check_eV": 0.0}, {"atom": "C157", "which": "2.9 Å from the defect's centre", "place": "1.5 Å into the 4H-SiC from interface 1", "bonds_angstrom": {"Si170": 1.874, "Si169": 1.903, "Si175": 1.991, "Si142": 2.012}, "iao_charge": -1.02, "C 1s shift, eV": {"HSE06": 0.38, "r²SCAN": 0.33, "PBEsol": 0.32}, "parts_of_PBEsol's_shift_eV": {"initial_state": 0.48, "final_state": -0.16}, "change_eV": {"HSE06": 0.16, "r²SCAN": 0.13, "PBEsol": 0.13}, "parts_of_PBEsol's_change_eV": {"initial_state": 0.34, "final_state": -0.21}, "size_check_eV": 0.0}], "near_atoms_angstrom": {"Si142": [1.66, 0.5, 0.34], "Si139": [-1.36, 1.08, 0.76], "Si147": [-0.59, -1.65, 0.74], "Si110": [0.19, 0.05, -1.92], "C157": [1.62, 0.5, 2.35], "C127": [-0.84, 2.83, -0.01], "C132": [0.79, -2.85, -0.01], "C94": [-1.21, 1.22, -2.55], "C102": [-0.38, -1.68, -2.55], "C129": [2.1, 2.23, -0.25], "C126": [3.0, -0.73, -0.1], "C122": [-3.02, 0.73, -0.03], "C131": [-2.18, -2.23, -0.05], "C162": [-0.5, -1.8, 2.63], "C154": [-1.37, 1.26, 2.69], "C97": [1.81, 0.51, -2.7], "Si169": [1.24, -1.22, 3.07]}, "PBEsol's initial-state changes of the near atoms' lines, with no hole, eV": {"Si142 2p": 0.36, "Si139 2p": 0.21, "Si147 2p": 0.24, "Si110 2p": -0.11, "C157 1s": 0.34, "C127 1s": 0.4, "C132 1s": 0.4, "C94 1s": 0.17, "C102 1s": 0.17, "C129 1s": 0.04, "C126 1s": 0.05, "C122 1s": 0.07, "C131 1s": 0.09, "C162 1s": -0.06, "C154 1s": -0.06, "C97 1s": -0.18, "Si169 2p": 0.02}}, {"charge": "−2", "net_spin_moment_mu_B": 0, "Fermi levels at which our DFT code's HSE06 has it lowest of the charges that stayed at the defect, in eV over the valence edge of 4H-SiC where that layer comes nearest, in a gap of 3.13 eV": [2.63, 3.13], "place": "3.8 Å into the 4H-SiC from interface 1", "new_bonds_angstrom": {"Si110–Si142": 2.55, "Si139–Si142": 2.49, "Si142–Si147": 2.49}, "atoms_with_a_hole": [{"atom": "Si142", "which": "1.2 Å from the defect's centre", "place": "3.4 Å into the 4H-SiC from interface 1", "bonds_angstrom": {"C129": 2.132, "C126": 2.156, "C157": 2.182, "Si147": 2.488, "Si139": 2.494, "Si110": 2.555}, "iao_charge": 0.52, "Si 2p shift, eV": {"HSE06": -1.25, "r²SCAN": -1.37, "PBEsol": -1.2}, "parts_of_PBEsol's_shift_eV": {"initial_state": -0.71, "final_state": -0.49}, "change_eV": {"HSE06": -1.34, "r²SCAN": -1.45, "PBEsol": -1.28}, "parts_of_PBEsol's_change_eV": {"initial_state": -0.77, "final_state": -0.51}, "size_check_eV": -0.04}, {"atom": "C157", "which": "3.1 Å from the defect's centre", "place": "1.3 Å into the 4H-SiC from interface 1", "bonds_angstrom": {"Si170": 1.835, "Si169": 1.853, "Si175": 1.911, "Si142": 2.182}, "iao_charge": -1.07, "C 1s shift, eV": {"HSE06": -1.28, "r²SCAN": -1.27, "PBEsol": -1.16}, "parts_of_PBEsol's_shift_eV": {"initial_state": -1.01, "final_state": -0.15}, "change_eV": {"HSE06": -1.5, "r²SCAN": -1.48, "PBEsol": -1.35}, "parts_of_PBEsol's_change_eV": {"initial_state": -1.15, "final_state": -0.2}, "size_check_eV": -0.04}], "near_atoms_angstrom": {"Si142": [1.12, 0.31, 0.42], "Si147": [-0.28, -1.73, 0.71], "Si139": [-1.15, 1.31, 0.73], "Si110": [0.14, 0.03, -1.92], "C129": [2.03, 2.13, -0.22], "C131": [-2.04, -2.16, -0.04], "C122": [-2.89, 0.77, -0.02], "C126": [2.92, -0.75, -0.08], "C157": [1.65, 0.48, 2.53], "C94": [-1.22, 1.24, -2.59], "C102": [-0.37, -1.71, -2.59], "C127": [-0.86, 3.03, -0.05], "C132": [0.88, -3.03, -0.04], "C162": [-0.46, -1.81, 2.64], "C97": [1.79, 0.49, -2.71], "C154": [-1.35, 1.3, 2.7], "Si136": [-3.37, -0.96, 0.55]}, "PBEsol's initial-state changes of the near atoms' lines, with no hole, eV": {"Si142 2p": -0.77, "Si147 2p": -1.22, "Si139 2p": -1.24, "Si110 2p": -1.34, "C129 1s": -0.94, "C131 1s": -0.47, "C122 1s": -0.46, "C126 1s": -0.96, "C157 1s": -1.15, "C94 1s": -0.65, "C102 1s": -0.67, "C127 1s": -0.93, "C132 1s": -0.92, "C162 1s": -0.97, "C97 1s": -1.02, "C154 1s": -0.96, "Si136 2p": -0.65}}], "agreement_of_the_functionals_on_the_changes": {"margin": 0.1, "all methods": {"on_each_atom's_sign": {"agree": 6, "disagree": 0}, "on_each_pair's_order": {"agree": 13, "disagree": 0, "too_close_to_tell": 2}}, "r²SCAN against HSE06": {"on_each_atom's_sign": {"agree": 6, "disagree": 0}, "on_each_pair's_order": {"agree": 13, "disagree": 0, "too_close_to_tell": 2}, "mean_difference": -0.0583, "mean_absolute_difference_as_percent_of_the_mean_size": 7.5, "mean_absolute_difference_in_changes_between_atoms_as_percent_of_their_mean_size": 5.2}, "PBEsol against HSE06": {"on_each_atom's_sign": {"agree": 5, "disagree": 0}, "on_each_pair's_order": {"agree": 9, "disagree": 0, "too_close_to_tell": 1}, "mean_difference": 0.016, "mean_absolute_difference_as_percent_of_the_mean_size": 8.7, "mean_absolute_difference_in_changes_between_atoms_as_percent_of_their_mean_size": 9.5}}, "median minutes for one hole on 32 CPUs, with each functional starting from the last one's orbitals": {"PBEsol": 2.7, "r²SCAN": 4.3, "HSE06": 19.3}, "run_times": ["single points of the ground state in VASP, in PBEsol, then r²SCAN, then HSE06, 4 runs (281 to 282 atoms): 1,246 to 2,252 s each on 32 vCPUs (AMD EPYC, Intel Xeon).", "single points with a core hole in VASP, in PBEsol, then r²SCAN, then HSE06, 13 runs (281 to 282 atoms): 1,080 to 3,105 s each on 32 vCPUs (AMD EPYC, Intel Xeon).", "single points with a core hole in VASP, in PBEsol, then r²SCAN (281 atoms): 350 s on 32 vCPUs (AMD EPYC).", "single points with a core hole and no empty bands in VASP, from PBEsol's ground state, in PBEsol (281 atoms): 197 s on 32 vCPUs (Intel Xeon)."]}